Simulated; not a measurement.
{"formula": "Sc6SiTe3S2", "space_group": "C2/m", "property": "electric field gradients and quadrupole couplings", "method": {"name": "r²SCAN", "program": "dft", "known_error": "In our tests on 74 crystals, 83 quadrupole couplings of various elements lay typically 10% from the measured ones, and within 25% four times in five, though small ones can be far off."}, "notes": ["The gradients are for atoms at rest. Vzz is the tensor's principal value of largest size. A coupling is the size of eQVzz/h, for the isotope's tabulated quadrupole moment Q (Stone, IAEA, INDC(NDS)-0833, 2021). A site's number counts its element's sites in the structure's order.", "Spin–orbit coupling is left out, which can move the gradients at and beside Te. In our tests it moved some heavy elements' by next to nothing, and Bi's in Bi₂Se₃ by over half."], "caution": "Some of these results are doubtful; see the notes after them.", "structure": {"cell": {"a": 6.769, "b": 11.721, "c": 7, "beta": 108.8}, "sites": [["Sc", "4i", 0.2613, 0, 0.7936], ["Sc", "8j", 0.2342, 0.1652, 0.2067], ["Si", "2a", 0, 0, 0], ["Te", "2d", 0, 0.5, 0.5], ["Te", "4h", 0, 0.1672, 0.5], ["S", "4g", 0, 0.3334, 0]], "relaxed_in": "r²SCAN", "starting_structure": "a calculated one from the Alexandria database"}, "values": {"sites": {"Sc1": {"Vzz_1e21_V_per_m2": -2.21, "asymmetry": 0.01, "Vzz_axis": "towards a neighbouring Si", "isotope": "45Sc", "quadrupole_coupling_size_MHz": 11.7, "highest_NQR_line_MHz": 2.52}, "Sc2": {"Vzz_1e21_V_per_m2": -2.24, "asymmetry": 0.03, "Vzz_axis": "towards a neighbouring Si", "isotope": "45Sc", "quadrupole_coupling_size_MHz": 11.9, "highest_NQR_line_MHz": 2.55}, "Si": {"Vzz_1e21_V_per_m2": 0.32, "asymmetry": 0.16}, "Te1": {"Vzz_1e21_V_per_m2": 6.87, "asymmetry": 0.02}, "Te2": {"Vzz_1e21_V_per_m2": 6.72, "asymmetry": 0.06}, "S": {"Vzz_1e21_V_per_m2": -0.74, "asymmetry": 0.01, "isotope": "33S", "quadrupole_coupling_size_MHz": 1.24, "highest_NQR_line_MHz": 0.622}}}, "ground_state": {"method": "r²SCAN", "program": "dft", "energy_above_hull_meV_per_atom": 22, "magnetic_order": "none"}, "notes_on_the_results": {"notes": ["At Si, Te1, Te2 and S, a coarser mesh of k-points may change the gradient by up to a quarter, or by 0.04 × 10²¹ V/m² where it is small."]}, "run_times": {"this_property": ["r²SCAN single point with electric field gradients, 2 runs (12 atoms): 11 s (360 k-points) and 26 s (720 k-points) on 16 vCPUs (AMD EPYC)."]}}